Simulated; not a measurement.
{"formula": "C10H11NO3S", "space_group": "P-1", "property": "spin–orbit splittings at the band edges", "method": {"name": "r²SCAN with spin–orbit coupling", "program": "dft", "known_error": "In our tests on 11 semiconductors with no atom heavier than tellurium, r²SCAN's split-off energies were typically 5% under the measured ones (in Carrier and Wei, arXiv:cond-mat/0403409), while its gaps are usually too narrow, and its spin splittings have had only one test against measurement (Sakano et al., arXiv:1205.3005)."}, "notes": ["The bands, and so the gap, were made self-consistent with spin–orbit coupling, with no atom moved.", "The crystal has an inversion, which with time reversal keeps every level twofold, so no band's spins are split.", "Coordinates of k are in the reciprocal axes of the conventional cell.", "The remaining notes are on the crystal's structure and ground state.", "In a crystal of molecules, the gap in r²SCAN+rVV10 was typically 35 to 45% narrower than by G₀W₀ in our tests."], "values": {"r²SCAN_gap_without_the_coupling_eV": 2.69, "r²SCAN_gap_with_the_coupling_eV": 2.69, "valence_top_at": "Γ", "conduction_bottom_at": "zone-boundary point k = (0.5, 0, 0)", "valence_spin_splitting_meV": 0, "valence_spin_splitting_coefficient_α_eV_Å": 0, "conduction_spin_splitting_meV": 0, "conduction_spin_splitting_coefficient_α_eV_Å": 0}, "structure": {"cell": {"a": 6.808, "b": 7.927, "c": 9.454, "alpha": 100.39, "beta": 94.48, "gamma": 104.95}, "sites": [["C", "2i", -0.0003, 0.0485, 0.1924], ["C", "2i", 0.1997, 0.4384, 0.8352], ["C", "2i", 0.2173, 0.9427, 0.8465], ["C", "2i", 0.2253, 0.3863, 0.6762], ["C", "2i", 0.2484, 0.5231, 0.5887], ["C", "2i", 0.253, 0.7025, 0.6448], ["C", "2i", 0.2657, 0.4704, 0.4419], ["C", "2i", 0.2688, 0.821, 0.5502], ["C", "2i", 0.2833, 0.5882, 0.3497], ["C", "2i", 0.2836, 0.7636, 0.405], ["H", "2i", 0.0147, 0.9181, 0.142], ["H", "2i", 0.0385, 0.0662, 0.3093], ["H", "2i", 0.0372, 0.4206, 0.8463], ["H", "2i", 0.1096, 0.1504, 0.1531], ["H", "2i", 0.2567, 0.9714, 0.9637], ["H", "2i", 0.2623, 0.3582, 0.8993], ["H", "2i", 0.2669, 0.3335, 0.4037], ["H", "2i", 0.2682, 0.9578, 0.5885], ["H", "2i", 0.3298, 0.0406, 0.805], ["H", "2i", 0.297, 0.8581, 0.334], ["H", "2i", 0.2999, 0.546, 0.237], ["O", "2i", 0.2212, 0.232, 0.6276], ["O", "2i", 0.2647, 0.7207, 0.048], ["O", "2i", 0.453, 0.3168, 0.0926], ["N", "2i", 0.2382, 0.7621, 0.7919], ["S", "2i", 0.3304, 0.6625, 0.9108]], "relaxed_in": "r²SCAN+rVV10", "starting_structure": "a measured one from the Crystallography Open Database"}, "ground_state": {"method": "r²SCAN+rVV10", "program": "dft", "energy_above_hull_meV_per_atom": 226, "magnetic_order": "none"}, "notes_on_the_results": {"notes": ["Without the coupling, neither edge is a threefold level that lies clear of the other bands, so no split-off energy is given.", "The remaining notes are on the crystal's structure and ground state.", "Its volume ends 7% smaller than in the measured structure from which it began. The calculation leaves out thermal and zero-point expansion."]}, "run_times": {"this_property": ["r²SCAN single point, 2 runs (52 atoms): 8 s (24 k-points) and 15 s (80 k-points) on 16 vCPUs (AMD EPYC).", "r²SCAN single point with band energies, 3 runs (52 atoms, 24 k-points): from 11 s (bands at 45 k-points) to 27 s (bands at 107 k-points) on 16 vCPUs (AMD EPYC), summing to 50 s.", "r²SCAN+SOC single point with band energies (52 atoms, 24 k-points, with a search for the band edges over many further k-points): 21 s on 16 vCPUs (AMD EPYC).", "Together these used 25 vCPU-minutes."]}}